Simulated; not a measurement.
{"formula": "LiNd2OsO6", "space_group": "P2_1/c", "property": "magnetic ground state among collinear orders", "method": {"name": "r²SCAN", "program": "our DFT code", "known_error": "On insulators without a U in our tests, it told rightly whether a magnet has a net moment or is an antiferromagnet in 124 of 135, missed measured ordered moments by 0.4 μB on average, and gave an order to 9 of 22 that really have none. Its competing phases and elements may have used one too. Put on one zero, their energies agreed within 0.13 meV per atom in nine of ten, but about one magnetic run in fifty ended in another state."}, "notes": ["The moments are spins alone, and a site's is that within a sphere whose radius is about 0.4 of its atom's shortest bond. That holds only a third to three quarters of a 4d or 5d ion's spin.", "A label such as O1 counts that element's sites, in the structure's order.", "The values with spin–orbit coupling rest on a further run, with no atom moved and the spins started along c. All the others leave it out. That run, and the one without it on the same k-points, are VASP's in r²SCAN, since our DFT code can't add it with our PAW files that hold 4f electrons in the core. VASP's hold them there too.", "Nd is calculated as trivalent, with its 4f electrons held in the core, so their moment and levels are left out. Its PAW file is pslibrary's, regenerated with an added f projector that was set by agreement with VASP.", "With spin–orbit coupling a gap in r²SCAN is usually too narrow, so it needn't be nearer the real one than the gap without.", "The ground state's values with spin–orbit coupling are our DFT code's without it, plus the changes that VASP finds in r²SCAN, since our DFT code can't add it with our PAW files that hold 4f electrons in the core.", "The magnetic orders were compared without spin–orbit coupling, which is strong on Os, and can change which is lowest."], "caution": "Some of these results are doubtful; see the notes after them.", "structure": {"cell": {"a": 5.438, "b": 5.763, "c": 9.421, "beta": 124.72}, "sites": [["Li", "2a", 0, 0, 0], ["Nd", "4e", 0.2328, 0.0677, 0.7489], ["Os", "2d", 0.5, 0, 0.5], ["O", "4e", 0.1597, 0.1878, 0.4535], ["O", "4e", 0.2656, 0.7131, 0.4488], ["O", "4e", 0.3502, 0.0285, 0.2559]], "relaxed_in": "r²SCAN", "starting_structure": "a calculated one from the Materials Project"}, "values": {"magnetic_order_without_4f_moments": "antiferromagnetic", "kind_of_order_is_decided_in_this_method": true, "net_moment_without_4f_moments_μB_per_formula_unit": 0.0, "site_moments_without_4f_moments_μB": {"Os": [1.34, -1.34], "O1": [0.13, -0.13], "O2": [0.11, -0.11], "O3": [0.12, -0.12]}, "with_spin_orbit": {"sizes_of_spin_moments_without_4f_moments_μB": {"Os": 1.31}}, "without_it_on_the_same_k_points": {"sizes_of_spin_moments_without_4f_moments_μB": {"Os": 1.35}}, "list_of_orders": [{"order": "the ground state's order (spins opposed in all of the Os–Os pairs at 5.44 Å, half at 5.52 Å and all at 5.77 Å)", "energy_meV_per_magnetic_atom": -20}, {"order": "spins opposed in none of the Os–Os pairs at 5.44 Å, half at 5.52 Å and all at 5.77 Å", "energy_meV_per_magnetic_atom": -19.7}, {"order": "spins opposed in none of the Os–Os pairs at 5.44 Å, all at 5.52 Å and none at 5.77 Å", "energy_meV_per_magnetic_atom": -18.8}, {"order": "spins opposed in all of the Os–Os pairs at 5.44 Å, none at 5.52 Å and none at 5.77 Å", "energy_meV_per_magnetic_atom": -13.0}, {"order": "parallel spins", "energy_meV_per_magnetic_atom": 0}]}, "ground_state": {"method": "r²SCAN", "program": "our DFT code", "energy_above_hull_meV_per_atom": 0}, "notes_on_the_results": {"notes": ["By their coarse meshes of k-points, the list's energies can be several meV off.", "Spins are opposed in all of the Os–Os pairs at 5.44 Å and in half at 5.52 Å. The spins form alternating (1 1 −1) layers, 4.0 Å apart.", "This is the lowest state found from nine collinear starts. The list's distances and energies, per Os, are from rougher runs with fewer k-points, on the structure relaxed from parallel spins. With the two compared states relaxed and with the full k-points, this state lies 20 meV per Os below parallel spins. The list leaves out further states, from −11.1 up.", "The ground state's band edges weren't searched for again with spin–orbit coupling, so its gap with that may be too wide.", "Without a U, the gap in r²SCAN of a compound with moments on an open d shell can be several times too narrow."]}}